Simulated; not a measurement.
{"formula": "Ce2ICl5", "space_group": "Pm", "property": "refractive index and optical absorption", "method": {"name": "r²SCAN+U by independent particles, moved to HSE06's gap, without excitons, local fields, phonons or spin–orbit coupling", "program": "dft", "known_error": "We have no test on magnets, and in our tests on 54 other crystals with direct gaps over 1.2 eV, it missed the refractive index measured below the gap by 3% on average."}, "notes": ["Spin–orbit coupling, which is left out, splits a partly filled f shell, and may change the gap and this spectrum markedly.", "The onsets share the error of HSE06's gap. We have no test on such magnets, and in our tests on 44 magnetic insulators of 3d metals HSE06 missed the measured gap by 0.7 eV on average.", "The remaining notes are on the crystal's structure and ground state.", "In our tests on UO₂, CeO₂ and CeF₃, the gap in r²SCAN+U was about 1 to 3 eV too narrow (against the measured gaps in Chen and Kaltsoyannis, J. Phys. Chem. C 126, 11426, 2022; Lukens et al., Chemical Science, 2023; and Itoh et al., Journal of Luminescence, 2009).", "r²SCAN+U can choose the wrong magnetic order, or give one to a crystal that really has none."], "caution": "Some of these results are doubtful; see the notes after them.", "values": {"refractive_index_at_long_wavelengths": 1.87, "electronic_permittivity": 3.5, "refractive_index_at_589_nm": 1.9, "refractive_index_at_589_nm_by_polarisation": {"at 3° from a": 1.87, "nearly perpendicular to the ab plane": 1.9, "along b": 1.93}, "birefringence_at_long_wavelengths": 0.059, "birefringence_at_589_nm": 0.064, "abbe_number": 40, "onset_of_direct_absorption_at_1_per_μm_eV": 4.38, "onset_above_band_gap_eV": 0.15, "onset_of_direct_absorption_at_10_per_μm_eV": 5.89, "direct_absorption_at_589_nm_per_μm": 0, "efficiency_of_an_ideal_solar_cell_0.5_μm_thick_by_direct_absorption_percent": 0.0}, "structure": {"cell": {"a": 7.48, "b": 4.328, "c": 7.842, "beta": 116.12}, "sites": [["Ce", "1a", 0, 0, 0], ["Ce", "1b", 0.3469, 0.5, 0.6708], ["I", "1a", 0.4255, 0, 0.4001], ["Cl", "1a", 0.0754, 0, 0.6344], ["Cl", "1a", 0.5768, 0, 0.931], ["Cl", "1b", 0.2642, 0.5, -0.0006], ["Cl", "1b", 0.7786, 0.5, 0.75], ["Cl", "1b", 0.9798, 0.5, 0.2431]], "relaxed_in": "r²SCAN+U (U = 1 eV on Ce)", "starting_structure": "a calculated one from the Open Quantum Materials Database"}, "ground_state": {"method": "r²SCAN+U", "program": "dft", "energy_above_hull_meV_per_atom": 21, "magnetic_order": "ferromagnetic", "kind_of_order_is_decided_in_this_method": false}, "notes_on_the_results": {"notes": ["Every transition is moved up by 2.37 eV, which makes the least direct gap 4.28 eV, as in HSE06. The band gap in HSE06 is 4.22 eV, and without phonons nothing is absorbed between the two.", "The transition across r²SCAN+U's least direct gap, at Γ, is forbidden or nearly so: its Kane energy 2|p|²/m is under 0.01 eV. No transition at that point up to 3.0 eV higher has a mean Kane energy of 1 eV.", "Some polarisation reaches 1 per μm at 4.35 eV, but from 4.46 to 4.96 eV none does, and only at 5.03 eV do they all. The first polarisation lies along b and the last at 4° from a, 89° apart. In between, the strongest absorption falls back to 0.00 per μm, at 4.70 eV.", "Up to 11 eV, the mean ε₂, smoothed by 0.1 eV, has peaks of 0.56 at 5.2 eV, 1.4 at 6.1 eV and 5.8 at 9.3 eV.", "The shift exceeds the gap that it corrects, so the strength of the absorption near the edge is uncertain. Where that absorption is strong, the index is uncertain too, even at long wavelengths. In a magnet one shift for all transitions is crude, and those within an ion's own shell, which colour many such crystals, are missing. Its magnetic order, with its orbitals, has less symmetry than the given structure, and so adds to any difference between polarisations. Domains, or warmth, would average that part out. If p, d or f levels of I form a band edge, spin–orbit coupling mixes them, which can brighten a weak or forbidden transition, though not one that parity forbids, and can shrink the spread between polarisations. r²SCAN+U misplaces the f levels of Ce, so the transitions from or to them are unreliable.", "A weaker band lies below the main absorption, and the onset at 1 per μm may be either's.", "The remaining notes are on the crystal's structure and ground state.", "The magnetic order is undecided, since the lowest states are too close to rank with confidence."]}, "run_times": {"this_property": ["HSE06 single point with band energies (8 atoms, 45 k-points, bands at 10 k-points, spin-polarised): 18 min on 16 vCPUs (Intel Xeon).", "r²SCAN+U single point with independent-particle optics, 2 runs (8 atoms, 180 k-points, spin-polarised): 5.2 min (1 k-point for the optics, 40 empty bands) and 23 min (65 empty bands, k·p interpolation between the k-points) on 16 vCPUs (Intel Xeon).", "r²SCAN+U single point with independent-particle optics, with its SCF unconverged (8 atoms, 180 k-points, 1 k-point for the optics, 40 empty bands, spin-polarised): 7.8 min on 16 vCPUs (Intel Xeon).", "Together these used 14 vCPU-hours."]}}